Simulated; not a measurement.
{"formula": "C4H16N10O6S", "space_group": "P-1", "property": "refractive index and optical absorption", "method": {"name": "r²SCAN+rVV10 by independent particles, moved to HSE06's gap, without excitons, local fields, phonons or spin–orbit coupling", "program": "dft", "known_error": "In our tests on three crystals of molecules or rare-gas atoms the refractive index was 6 to 9% too high, partly because their relaxed cells are denser than the measured ones."}, "notes": ["Local fields, which are strong in a molecule or a molecular ion, would lower the index most along its bonds, and can halve the birefringence, though they hardly changed a carbonate's.", "The onsets rest on HSE06's gap, which is too narrow in such crystals, and leave out excitons, which lower a real edge and so take back much of that error, or reverse it. In our two tests, that gap lay 0.3 and 0.4 eV above the measured edge of absorption.", "Coordinates of k are in the reciprocal axes of the conventional cell.", "The remaining notes are on the crystal's structure and ground state.", "In a crystal of molecules, the gap in r²SCAN+rVV10 was typically 35 to 45% narrower than by G₀W₀ in our tests."], "values": {"refractive_index_at_long_wavelengths": 1.63, "electronic_permittivity": 2.67, "refractive_index_at_589_nm": 1.65, "refractive_index_at_589_nm_by_polarisation": {"at 3° from b": 1.5, "at 35° from a": 1.71, "at 27° from c": 1.74}, "birefringence_at_long_wavelengths": 0.229, "birefringence_at_589_nm": 0.246, "abbe_number": 44, "onset_of_direct_absorption_at_1_per_μm_eV": 5.6, "onset_above_band_gap_eV": 0.41, "onset_of_direct_absorption_at_10_per_μm_eV": 5.73, "direct_absorption_at_589_nm_per_μm": 0, "efficiency_of_an_ideal_solar_cell_0.5_μm_thick_by_direct_absorption_percent": 0.0}, "structure": {"cell": {"a": 6.034, "b": 6.184, "c": 17.756, "alpha": 100.99, "beta": 97.61, "gamma": 96.89}, "sites": [["C", "2i", 0.0062, 0.2932, 0.0806], ["C", "2i", 0.0091, 0.2141, 0.4332], ["C", "2i", 0.1978, 0.7499, 0.4736], ["C", "2i", 0.2064, 0.2578, 0.985], ["H", "2i", 0.0196, 0.1058, 0.7904], ["H", "2i", 0.0691, 0.8862, 0.6849], ["H", "2i", 0.0897, 0.3942, 0.1984], ["H", "2i", 0.0955, 0.3423, 0.6132], ["H", "2i", 0.0947, 0.8012, 0.0991], ["H", "2i", 0.1971, 0.6963, 0.8364], ["H", "2i", 0.2039, 0.2397, 0.7579], ["H", "2i", 0.2176, 0.2021, 0.3511], ["H", "2i", 0.3442, 0.7928, 0.5931], ["H", "2i", 0.3229, 0.7655, 0.2199], ["H", "2i", 0.363, 0.3131, 0.1045], ["H", "2i", 0.3363, 0.1969, 0.8857], ["H", "2i", 0.3439, 0.6833, 0.377], ["H", "2i", 0.3765, 0.9994, 0.1966], ["H", "2i", 0.5305, 0.747, 0.4649], ["H", "2i", 0.5357, 0.2515, 0.9728], ["O", "2i", 0.179, 0.1154, 0.7843], ["O", "2i", 0.2463, 0.4476, 0.7051], ["O", "2i", 0.2659, 0.8642, 0.1872], ["O", "2i", 0.3478, 0.5527, 0.2727], ["O", "2i", 0.4849, 0.7238, 0.8081], ["O", "2i", 0.4991, 0.2583, 0.3257], ["N", "2i", 0.0133, 0.7747, 0.0426], ["N", "2i", 0.0202, 0.284, 0.5562], ["N", "2i", 0.0346, 0.6819, 0.8465], ["N", "2i", 0.0546, 0.1825, 0.3609], ["N", "2i", 0.144, 0.7499, 0.9832], ["N", "2i", 0.1558, 0.2624, 0.498], ["N", "2i", 0.2096, 0.7987, 0.5518], ["N", "2i", 0.2232, 0.3036, 0.0634], ["N", "2i", 0.3724, 0.7473, 0.4355], ["N", "2i", 0.3764, 0.2517, 0.9448], ["S", "2i", 0.4697, 0.5893, 0.728]], "relaxed_in": "r²SCAN+rVV10", "starting_structure": "a measured one from the Crystallography Open Database"}, "ground_state": {"method": "r²SCAN+rVV10", "program": "dft", "energy_above_hull_meV_per_atom": 86, "magnetic_order": "none"}, "notes_on_the_results": {"notes": ["Every transition is moved up by 0.96 eV, which makes the least direct gap 5.24 eV, as in HSE06. The band gap in HSE06 is 5.19 eV, and without phonons nothing is absorbed between the two.", "The transition across r²SCAN+rVV10's least direct gap, at the zone-boundary point k = (0.5, 0, 0), is forbidden or nearly so: its Kane energy 2|p|²/m is under 0.01 eV. The first transition at that point whose mean Kane energy is 1 eV or more lies 0.58 eV higher.", "Direct absorption that is under 1 per μm, but can still matter in a thick piece, begins at the least direct gap of 5.24 eV.", "Some polarisation reaches 1 per μm at 5.40 eV, and at 5.73 eV all of them do, a spread of 0.34 eV. The first polarisation lies at 46° from a and the last at 25° from c, 89° apart.", "Up to 12 eV, the mean ε₂, smoothed by 0.1 eV, has 5 peaks, of which the lowest in energy and the most prominent are 2.5 at 5.9 eV, 2.1 at 6.5 eV, 1.5 at 7.4 eV and 2.0 at 9.8 eV."]}, "run_times": {"this_property": ["HSE06 single point with band energies (74 atoms, 9 k-points, bands at 8 k-points): 32 s on 16 vCPUs (Intel Xeon).", "r²SCAN+rVV10 single point with independent-particle optics (74 atoms, 32 k-points, 16-point k-mesh for the optics, 289 bands, k·p interpolation between the k-points): 1.8 min on 16 vCPUs (Intel Xeon).", "r²SCAN+rVV10 single point with independent-particle optics (74 atoms, 32 k-points, 1 k-point for the optics, 107 empty bands): 46 s on 16 vCPUs (Intel Xeon).", "Together these used 50 vCPU-minutes."]}}